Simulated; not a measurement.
{"formula": "Bi6IrO12", "space_group": "R-3", "property": "Mössbauer parameters", "of": {"nucleus": "193Ir"}, "method": {"name": "r²SCAN", "program": "dft", "known_error": "These runs use the DFT code's usual PAW data, as the ground state did."}, "notes": ["The hyperfine field rests on the calculated magnetic order, leaves out its orbital and dipolar parts, which can be as large, and isn't given as a value. It has hardly been tested at this nucleus, and may be several times off.", "Spin–orbit coupling is left out, which can move the gradients at and beside Bi and Ir. In our tests it moved some heavy elements' by next to nothing, and Bi's in Bi₂Se₃ by over half.", "The gradients are those of the magnetic state, whose order, uneven filling of the orbitals or slight distortion can give a site a gradient or an asymmetry that the structure's symmetry forbids.", "The gradient at Ir depends on how its open d shell is filled, which spin–orbit coupling, left out here, can change. In our tests on four salts of Fe with nearly degenerate d orbitals, the splittings were mostly 1.6 to 3 times too large.", "The line was fitted to shifts from −2.26 to +0.26 mm/s, so one outside that range may be further off.", "The remaining notes are on the crystal's structure and ground state.", "The ground state's band edges weren't searched for again with spin–orbit coupling, so its gap with that may be too wide. The ground state's two gaps alone don't show whether spin–orbit coupling has inverted the bands.", "With spin–orbit coupling a gap in r²SCAN is usually too narrow, unless the bands are inverted, so it needn't be nearer the real one than the gap without.", "The magnetic orders were compared without spin–orbit coupling, which is strong on Ir, and can change which is lowest.", "r²SCAN can choose the wrong magnetic order, or give one to a crystal that really has none."], "caution": "The crystal's structure or ground state is in some doubt; see the notes after the results.", "values": {"sites": {"Ir": {"isomer_shift_mm_per_s": 0.37, "quadrupole_splitting_mm_per_s": 0.69, "Vzz_1e21_V_per_m2": 4.5, "asymmetry": 0, "Vzz_axis": "along c", "contact_hyperfine_field_T": null}}}, "structure": {"cell": {"a": 10.344, "c": 9.329}, "sites": [["Bi", "18f", 0.0484, 0.2416, 0.6583], ["Ir", "3a", 0, 0, 0], ["O", "18f", 0.0399, 0.2027, 0.3888], ["O", "18f", 0.0452, 0.1748, 0.8856]], "relaxed_in": "r²SCAN", "starting_structure": "a calculated one from the Alexandria database"}, "ground_state": {"method": "r²SCAN", "program": "dft", "energy_above_hull_meV_per_atom": 17, "magnetic_order": "antiferromagnetic"}, "notes_on_the_results": {"notes": ["The parameters are for atoms at rest. Velocities are for the γ ray of 73 keV. The splitting has the sign of eQVzz, for the ground level's tabulated quadrupole moment Q of +751 mb (Stone, IAEA, INDC(NDS)-0833, 2021).", "At Ir the calculation gives a contact hyperfine field of size 76.1 T.", "By Löwdin's projections in the DFT code, Ir's d orbitals hold 6.60 electrons, and dxy + dx²−y² − (dxz + dyz)/2 − dz² is −0.03, with z along the axis of Vzz. These counts move charge from anions to cations, so they compare only between sites with like neighbours, and to about 0.03 electron. A positive imbalance makes Vzz more positive, but uneven p orbitals, which aren't counted, often outweigh it.", "The isomer shift is against Ir metal, from the density at the nucleus by a straight line that is fitted to the measured shifts of 7 sites. So few sites make the known error itself unsure, and five of them are complex ions, which we calculated in salts of our own choice.", "The remaining notes are on the crystal's structure and ground state.", "Without a U, the gap in r²SCAN of a compound with moments on an open d shell can be several times too narrow."]}, "run_times": {"this_property": ["r²SCAN single point with electric field gradients (38 atoms, 81 k-points, spin-polarised): 54 s on 16 vCPUs (Intel Xeon).", "r²SCAN single point (38 atoms, 81 k-points, spin-polarised): 31 s on 16 vCPUs (AMD EPYC).", "Together these used 23 vCPU-minutes."]}}